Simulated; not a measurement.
{"formula": "CsRb2Cd2Cl7", "space_group": "I4/mmm", "property": "spin–orbit splittings at the band edges", "method": {"name": "r²SCAN with spin–orbit coupling", "program": "dft", "known_error": "In our tests on 11 semiconductors with no atom heavier than tellurium, r²SCAN's split-off energies were typically 5% under the measured ones (in Carrier and Wei, arXiv:cond-mat/0403409), while its gaps are usually too narrow, and its spin splittings have had only one test against measurement (Sakano et al., arXiv:1205.3005)."}, "notes": ["The bands, and so the gap, were made self-consistent with spin–orbit coupling, with no atom moved.", "The crystal has an inversion, which with time reversal keeps every level twofold, so no band's spins are split.", "Coordinates of k are in the reciprocal axes of the conventional cell.", "The remaining notes are on the crystal's structure and ground state.", "The gap of a halide in r²SCAN+rVV10 is typically 25 to 35% too narrow, by our tests."], "values": {"r²SCAN_gap_without_the_coupling_eV": 3.22, "r²SCAN_gap_with_the_coupling_eV": 3.21, "valence_top_at": "zone-boundary point k = (0.5, 0.5, 0)", "conduction_bottom_at": "Γ", "valence_spin_splitting_meV": 0, "valence_spin_splitting_coefficient_α_eV_Å": 0, "conduction_spin_splitting_meV": 0, "conduction_spin_splitting_coefficient_α_eV_Å": 0}, "structure": {"cell": {"a": 5.201, "c": 26.413}, "sites": [["Cs", "2a", 0, 0, 0], ["Rb", "4e", 0, 0, 0.1809], ["Cd", "4e", 0, 0, 0.3996], ["Cl", "2b", 0, 0, 0.5], ["Cl", "4e", 0, 0, 0.3026], ["Cl", "8g", 0, 0.5, 0.0972]], "relaxed_in": "r²SCAN+rVV10", "starting_structure": "a calculated one from the Alexandria database"}, "ground_state": {"method": "r²SCAN+rVV10", "program": "dft", "energy_above_hull_meV_per_atom": 7, "magnetic_order": "none"}, "notes_on_the_results": {"notes": ["Without the coupling, neither edge is a threefold level that lies clear of the other bands, so no split-off energy is given."]}, "run_times": {"this_property": ["r²SCAN single point, 2 runs (12 atoms): 10 s (100 k-points) and 12 s (25 k-points) on 4 vCPUs (Intel Xeon).", "r²SCAN single point with band energies, 2 runs (12 atoms, 25 k-points): 9 s (bands at 11 k-points) and 12 s (bands at 31 k-points) on 4 vCPUs (Intel Xeon).", "r²SCAN+SOC single point with band energies (12 atoms, 25 k-points, with a search for the band edges over many further k-points): 13 s on 16 vCPUs (Intel Xeon).", "Together these used 6.3 vCPU-minutes."]}}